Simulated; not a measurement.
{"formula": "Ni2TaAl", "space_group": "Fm-3m", "property": "plasma frequency and Fermi velocity", "method": {"name": "r²SCAN", "program": "The DFT code and BoltzTraP2 26.3.1", "known_error": "In our tests on 28 metals, its plasma frequencies missed the measured ones by 13% in the median and were mostly too high, most of all in the magnets Fe and FeSn, at 1.7 and 2.6 times the measured."}, "notes": ["BoltzTraP2 interpolated the bands from 145 irreducible k-points. The sums over the Fermi surface are at 300 K, without spin–orbit coupling. The plasma frequency is Drude's, unscreened. All electrons are taken to have one mean free path λ, which isn't calculated. Correlations that make electrons heavier are left out.", "The remaining notes are on the crystal's structure and ground state.", "A real form can lie above another if it is made at high pressure or temperature. DFT can also misrank two forms, as r²SCAN puts rutile above anatase, and hcp Co above bcc."], "structure": {"cell": {"a": 5.935}, "sites": [["Ni", "8c", 0.25, 0.25, 0.25], ["Ta", "4a", 0, 0, 0], ["Al", "4b", 0.5, 0.5, 0.5]], "relaxed_in": "r²SCAN", "starting_structure": "a calculated one from the Materials Project"}, "values": {"plasma_frequency_eV": 4.17, "rms_fermi_velocity_1e5_m_per_s": 4.14, "resistivity_times_mean_free_path_1e-16_ohm_m2": 12.0}, "ground_state": {"method": "r²SCAN", "program": "dft", "energy_above_hull_meV_per_atom": 13, "magnetic_order": "none"}, "notes_on_the_results": {"notes": ["The remaining notes are on the crystal's structure and ground state.", "The crystal lies 13 meV per atom above another structure of this formula, one from Alexandria in space group P6_3/mmc."]}, "run_times": {"this_property": ["r²SCAN single point with band energies, 3 runs (4 atoms, 1,024 k-points): from 2 s (bands at 56 k-points) to 5 s (bands at 320 k-points) on 4 vCPUs (AMD EPYC), summing to 10 s.", "BoltzTraP2, band interpolation and Boltzmann transport, 2 runs (4 atoms, 3 bands): 6 s (145 irreducible k-points) and 7 s (56 irreducible k-points) on 4 vCPUs (Intel Xeon).", "Together these used 92 vCPU-seconds."]}}